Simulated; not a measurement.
{"formula": "Bi2InS4F", "space_group": "C2/m", "property": "phonon spectrum", "method": {"name": "harmonic phonons by finite displacements in r²SCAN+rVV10", "program": "Our DFT code for the forces and phonopy 4.13 for the interpolation, with our own scripts for the force constants and sums", "known_error": "In our tests of r²SCAN, 11 of 136 crystals with a measured structure had an imaginary mode, and in 7 crystals whose lowest mode was at 20i to 73i cm⁻¹, VASP's lay within 9 cm⁻¹ of it."}, "notes": ["The force constants are from frozen waves at 6 distinct wavevectors, on a superlattice that is at least 7 Å across.", "The LO–TO splitting is from Born charges and ε∞ found by perturbation theory in our DFT code with r²SCAN.", "The zone's boundary is listed only where a wave doubles the cell.", "The dispersion's lines are in the reciprocal axes of the conventional cell, and run from Γ up to the wave that doubles the primitive cell. A point with * is interpolated, which is least sure for the lowest branches, and can make a real mode imaginary. At ζ = 0 the longitudinal modes have their shift for that direction. On a superlattice under 10 Å across, a low mode with * can be off by half or more, as one was in our test of HfVGe.", "A negative frequency is an imaginary one.", "Wavevectors q are in the reciprocal axes of the conventional cell.", "The vibrations are calculated without spin–orbit coupling, which can shift them with such heavy atoms.", "The remaining notes are on the crystal's structure and ground state.", "Without spin–orbit coupling, the gap in r²SCAN+rVV10 of a compound of Pb, Bi or Po can be far wider than the real one, as it is in PbTe and Bi₂Te₃.", "With spin–orbit coupling a gap in r²SCAN+rVV10 is usually too narrow, so it needn't be nearer the real one than the gap without."], "caution": "Some of these results are doubtful; see the notes after them.", "values": {"has_imaginary_modes": true, "most_imaginary_frequency_cm-1": -105, "most_imaginary_at": "q = (1/2, 1/2, 1/2)", "highest_frequency_cm-1": 347, "optical_frequencies_at_gamma_cm-1": [-86, -58, 13, 68, 74, 76, 89, 135, 150, 169, 192, 226, 228, 231, 246, 249, 252, 285, 286, 303, 329], "frequencies_at_zone_boundary_cm-1": {"q = (1/2, 1/2, 1/2)": [-105, -45, 36, 39, 56, 75, 83, 108, 108, 125, 144, 149, 195, 202, 207, 227, 239, 245, 252, 263, 279, 293, 318, 326], "q = (1/2, 1/2, 0)": [-101, -35, 35, 48, 51, 76, 87, 96, 118, 125, 144, 149, 190, 203, 217, 222, 233, 244, 247, 278, 289, 296, 312, 322], "q = (0, 0, 1/2)": [-83, 15, 26, 44, 49, 61, 69, 78, 94, 98, 146, 156, 175, 189, 220, 233, 244, 250, 250, 264, 277, 285, 314, 342], "q = (1, 0, 0)": [-73, -33, 22, 41, 46, 56, 78, 89, 101, 122, 146, 151, 162, 172, 217, 221, 223, 232, 264, 276, 287, 294, 303, 347], "q = (1, 0, 1/2)": [-72, -50, -12, 29, 57, 57, 71, 78, 85, 87, 147, 148, 170, 212, 212, 217, 235, 263, 264, 274, 285, 294, 309, 324]}, "dispersion_cm-1": {"(ζ, 0, 0)": {"ζ = 0": [-86, 0, 0, 0, 13, 42, 68, 76, 89, 117, 144, 152, 169, 226, 227, 228, 246, 249, 252, 252, 286, 287, 321, 329], "ζ = 1/4*": [-84, -9, 8, 28, 32, 45, 67, 76, 81, 122, 143, 153, 168, 215, 227, 231, 241, 241, 256, 259, 285, 288, 316, 334], "ζ = 1/2*": [-79, -13, 8, 45, 51, 58, 61, 75, 77, 127, 142, 154, 164, 198, 226, 228, 232, 235, 260, 268, 284, 291, 309, 341], "ζ = 3/4*": [-74, -27, 18, 45, 50, 54, 77, 81, 93, 125, 144, 152, 162, 181, 220, 223, 225, 233, 263, 274, 285, 294, 305, 345], "ζ = 1": [-73, -33, 22, 41, 46, 56, 78, 89, 101, 122, 146, 151, 162, 172, 217, 221, 223, 232, 264, 276, 287, 294, 303, 347]}, "(0, ζ, 0)": {"ζ = 0": [-58, 0, 0, 0, 13, 63, 68, 74, 77, 89, 135, 150, 192, 226, 228, 231, 245, 249, 252, 285, 286, 286, 303, 329], "ζ = 1/4*": [-69, -66, 32, 36, 56, 82, 83, 99, 100, 111, 125, 147, 194, 213, 216, 224, 233, 250, 262, 277, 280, 304, 310, 319], "ζ = 1/2*": [-104, -41, 43, 44, 55, 80, 83, 101, 103, 132, 141, 148, 194, 198, 216, 224, 236, 244, 251, 281, 284, 290, 316, 322], "ζ = 3/4*": [-81, -58, 41, 43, 50, 73, 88, 91, 108, 121, 143, 151, 193, 204, 213, 221, 239, 246, 254, 262, 275, 278, 316, 336], "ζ = 1": [-73, -33, 22, 41, 46, 56, 78, 89, 101, 122, 146, 151, 162, 172, 217, 221, 223, 232, 264, 276, 287, 294, 303, 347]}, "(0, 0, ζ)": {"ζ = 0": [-86, 0, 0, 0, 13, 68, 73, 76, 89, 94, 138, 169, 175, 202, 226, 228, 246, 249, 252, 269, 285, 286, 317, 329], "ζ = 1/8*": [-86, 8, 8, 17, 22, 65, 73, 76, 90, 95, 139, 170, 172, 200, 225, 229, 247, 248, 252, 268, 281, 289, 315, 332], "ζ = 1/4*": [-84, 12, 16, 29, 42, 59, 73, 74, 93, 96, 142, 166, 172, 195, 223, 232, 247, 248, 251, 266, 278, 288, 314, 337], "ζ = 3/8*": [-83, 14, 23, 39, 52, 57, 71, 75, 95, 97, 145, 159, 174, 191, 221, 233, 245, 249, 251, 265, 277, 286, 314, 341], "ζ = 1/2": [-83, 15, 26, 44, 49, 61, 69, 78, 94, 98, 146, 156, 175, 189, 220, 233, 244, 250, 250, 264, 277, 285, 314, 342]}}, "density_of_states": {"bin_width_cm-1": 20, "percent_of_modes": [1, 5, 8, 5, 8, 5, 4, 6, 1, 4, 9, 8, 8, 6, 6, 4, 4, 0], "percent_imaginary": 8.4}, "mean_frequency_cm-1": null, "zero_point_energy_meV_per_atom": null, "vibrational_entropy_J_per_K_mol_atoms": null, "isochoric_heat_capacity_J_per_K_mol_atoms": null}, "structure": {"cell": {"a": 11.961, "b": 3.856, "c": 8.385, "beta": 117.86}, "sites": [["Bi", "4i", 0.1805, 0, 0.7038], ["In", "2a", 0, 0, 0], ["S", "4i", 0.1719, 0, 0.3233], ["S", "4i", 0.3728, 0, 0.0563], ["F", "2d", 0, 0.5, 0.5]], "relaxed_in": "r²SCAN+rVV10", "starting_structure": "a calculated one from the Open Quantum Materials Database"}, "ground_state": {"method": "r²SCAN+rVV10", "program": "our DFT code", "energy_above_hull_meV_per_atom": 65, "magnetic_order": "none"}, "notes_on_the_results": {"notes": ["There are imaginary modes at 6 of the 6 wavevectors that were calculated. The lowest calculated mode is 105i cm⁻¹ at q = (1/2, 1/2, 1/2). It has 74% of its kinetic energy on F and 23% on Bi. F moves furthest. So the crystal would distort at 0 K, unless zero-point motion prevents it. Heat can make such a structure stable, which harmonic phonons can't show.", "The optical frequencies at Γ are without the shift of the longitudinal modes, which takes none above the highest.", "The sums over the modes don't count as values, since they need every mode to be real. With every imaginary mode, which is 8.4% of all, taken as a real one of the same size, the sums over the zone give a mean frequency of 169 cm⁻¹, a zero-point energy of 31.4 meV per atom, and at 298 K an entropy of 36.3 and a heat capacity of 23.3 J/(K·mol of atoms)."]}, "run_times": {"this_property": ["Our DFT code, r²SCAN+rVV10 single point (8 atoms, 160 k-points): 16 s on 4 vCPUs (AMD EPYC).", "Our DFT code, r²SCAN+rVV10 single point, 73 runs: from 7 s (8 atoms, 160 k-points) to 22 s (16 atoms, 80 k-points) on 16 vCPUs (AMD EPYC), summing to 15 min.", "Our DFT code, r²SCAN DFPT permittivity and Born charges with their ground state (8 atoms, 108 k-points, further k-points of its own for the field's response): 24 s on 16 vCPUs (AMD EPYC).", "phonopy, phonon spectrum and thermal properties from given force constants (8 atoms): 2 s on 4 vCPUs (Intel Xeon).", "phonopy, phonon density of states from given force constants (8 atoms): 2 s on 4 vCPUs (Intel Xeon).", "phonopy, phonon dispersion from given force constants (8 atoms): 1 s on 4 vCPUs (Intel Xeon).", "Together these used 4.2 vCPU-hours."]}}